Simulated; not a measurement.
{"material": "amorphous SiO₂/largely crystalline HfO₂ with an oxide layer of 50% Eu and 50% La", "family": "dipole layers between amorphous silica and largely crystalline hafnia", "design": {"dopant": "La", "codopant": "Eu", "share": 50}, "added_cations_1e14_per_cm2": {"Eu": 3.63, "La": 3.63}, "method": "Learned potentials made this structure. NEP89 quenched the two films, and PET-MAD relaxed them, and then, with every mass set to 25 u, melted the middle of the stack at 5000 K, held it at 3200 K for 4.5 ps, cooled it to 1400 K in 9 ps and then to 100 K, and relaxed it. r²SCAN in VASP at 420 eV (PAW, Γ point, dipole correction) then relaxed it for up to 12 steps, towards 0.12 eV/Å. Atoms tagged 0 stayed where the potentials put them, and those tagged 2 moved as one body. A threshold shift is the vacuum step of a blank, which is the same stack with a layer of HfO₂, less this stack's. The learned potential is poor for open 4f shells, so it melted Y in place of Eu, and only the DFT relaxation tells the two apart. There Eu is trivalent, with its 4f electrons held in the core, so their levels are left out of the gap. Our DFT code has no PAW file of Eu, Gd or Yb with 4f in the core, so VASP calculated these cells. The undoped ones are our DFT code's.", "check_against_measurements": "This method missed its check: for six elements, differences between mean shifts were 0.32 V off, where 0.25 was allowed and predicting no change gives 0.44. That supports a large change's direction, and not its size. The other quantities are unchecked. No measured shift was compared for Eu.", "limits": "There is no silicon channel, gate metal or fixed charge, and the layer was put at the interface by hand. The potentials have no explicit long-range electrostatics. PET-MAD's energies favour large dipoles more than r²SCAN's do, so it probably exaggerates differences between layers. The slab's free faces can set its gap. The melt's height is fixed by an assumed volume for each oxide, which the added thickness mostly repeats.", "note": "This is one small glass. Its step scatters from glass to glass by 0.6 to 1.2 V, depending on the layer, so only the mean of many is a prediction. A state's shares are of its weight inside VASP's PAW spheres, and another division would give other shares.", "zero_of_the_shifts": "The blank only adds HfO₂ to HfO₂, which should shift nothing, yet its vacuum step lies 0.26 ± 0.05 V from that of the stack with no layer, for an unknown cause. So the zero of these shifts is unsure by about that much, and those from the blank were mostly more negative than the measured ones.", "threshold_shift_of_all_cells_V": {"mean": -0.536, "standard_error": 0.068, "cells": 127, "mean_from_the_stack_with_no_layer": -0.275}, "r2SCAN": {"vacuum_step_hafnia_less_silica_eV": -1.218, "slab_gap_eV": 4.158, "highest_filled_state_shares": {"Si": 0.0, "O": 0.95, "Hf": 0.01, "Eu": 0.02, "La": 0.03}, "lowest_empty_state_shares": {"Si": 0.0, "O": 0.13, "Hf": 0.11, "Eu": 0.49, "La": 0.27}, "threshold_shift_V": -0.865, "largest_force_left_eV_per_angstrom": 0.29, "dopants": {"Eu": {"effective_coordination_number": 4.93, "oxygen_bond_angstrom": 2.286, "share_of_its_oxygens_on_Si": 0.42, "share_of_its_oxygens_on_Hf": 0.53}, "La": {"effective_coordination_number": 4.76, "oxygen_bond_angstrom": 2.377, "share_of_its_oxygens_on_Si": 0.56, "share_of_its_oxygens_on_Hf": 0.33}}, "Si_O_Si_bridges": 42, "oxygens_on_one_Si": 12, "O_O_bonds": 0}, "structure_from_the_learned_potentials": {"cell_angstrom": [10.5, 10.5, 29.0], "elements": "Si Si Si O O Si O Si O O O O O Si O Si O Si O O O Si O O Si O O O O O Si Si Si O Si Si O Si O O O O Si O Si O O O O O Si Si O O O Si Si O O O Si O O Si O O O O O O O O Hf O O O Hf O O O O O O O O O O O Hf Hf O O O O Hf O Hf Hf Hf Hf Hf O O O O Hf O Hf O Hf Hf O O O O Hf O O Hf O Hf Hf Hf O O Hf Hf O Hf Hf O O O O Hf O O O O O O O O O O Eu La O O O O O O O La O La Eu O La Eu O Eu O", "tags": "10000010011110101010001000001111110011000001101000111111111011110110100012221221221222211111122111212121121212221121112221122111221221211122122111111111111111111111", "positions_angstrom": [[4.43, 5.804, 11.664], [4.351, 6.326, 8.624], [2.448, 8.462, 7.775], [2.838, 4.144, 5.935], [7.627, 9.33, 5.077], [5.653, 1.527, 7.524], [5.095, 0.811, 8.839], [7.677, 0.293, 5.772], [6.146, 0.677, 6.205], [2.425, 1.171, 19.989], [8.392, 5.513, 12.284], [3.933, 6.307, 10.193], [4.607, 6.938, 12.775], [7.079, 5.138, 5.877], [8.718, 9.734, 11.856], [1.261, 4.443, 6.185], [2.392, 3.694, 9.988], [0.442, 7.311, 6.126], [4.855, 9.271, 10.474], [1.574, 8.473, 6.392], [0.241, 3.421, 5.384], [9.214, 2.897, 5.7], [10.373, 3.497, 10.188], [8.537, 1.519, 5.041], [8.112, 7.9, 5.707], [5.745, 7.101, 8.466], [7.882, 7.853, 7.328], [10.353, 6.924, 7.576], [7.784, 3.684, 10.513], [10.431, 7.994, 12.988], [0.288, 7.281, 9.181], [10.15, 8.942, 11.711], [7.555, 5.293, 10.983], [0.757, 5.888, 9.86], [7.291, 6.694, 8.317], [4.309, 4.074, 6.613], [3.108, 10.279, 13.027], [8.395, 0.555, 12.729], [3.362, 9.729, 8.123], [4.557, 2.524, 6.926], [8.149, 4.062, 5.316], [8.451, 0.153, 7.189], [8.473, 1.536, 8.058], [9.938, 8.075, 10.336], [4.064, 10.262, 9.499], [7.405, 5.312, 7.469], [1.482, 8.346, 9.049], [3.285, 7.091, 7.689], [7.002, 2.208, 8.127], [9.685, 7.836, 5.273], [2.199, 0.453, 11.838], [9.082, 2.661, 10.57], [7.875, 6.343, 9.782], [3.438, 4.592, 12.183], [8.871, 2.029, 12.066], [9.798, 1.271, 15.371], [10.455, 7.345, 14.507], [8.968, 1.386, 9.582], [0.773, 10.141, 11.725], [4.376, 4.826, 8.048], [3.069, 3.165, 11.39], [5.941, 5.118, 11.344], [4.484, 2.425, 11.324], [1.031, 4.353, 9.421], [0.984, 4.418, 7.804], [2.84, 0.405, 10.352], [1.107, 8.119, 15.385], [9.368, 2.627, 7.298], [6.786, 0.705, 12.82], [7.318, 6.586, 5.143], [1.026, 5.926, 5.547], [5.529, 4.662, 5.688], [1.31, 9.96, 19.783], [3.764, 6.427, 22.137], [6.252, 1.181, 23.896], [3.764, 9.926, 22.138], [6.537, 2.961, 19.858], [6.294, 6.427, 21.939], [1.047, 6.423, 21.96], [2.702, 10.093, 18.026], [6.251, 4.678, 23.893], [3.452, 1.173, 23.957], [5.137, 1.178, 20.173], [8.691, 8.175, 23.959], [1.006, 4.674, 23.916], [6.251, 8.183, 23.889], [9.021, 2.92, 22.144], [7.877, 4.796, 16.571], [6.511, 9.915, 19.875], [3.857, 8.262, 18.393], [5.12, 8.241, 20.256], [10.374, 4.647, 20.247], [5.149, 4.734, 20.284], [6.293, 9.934, 21.935], [2.303, 6.424, 23.54], [0.693, 0.63, 15.803], [1.127, 6.328, 19.758], [8.985, 4.554, 18.299], [10.139, 1.172, 22.439], [9.087, 1.162, 18.601], [7.544, 9.925, 23.524], [2.348, 8.138, 19.738], [1.048, 9.925, 21.958], [3.73, 8.0, 16.371], [2.337, 6.133, 17.977], [2.303, 2.922, 23.539], [6.225, 8.879, 15.036], [10.136, 4.672, 22.442], [7.71, 8.214, 20.252], [7.544, 6.425, 23.526], [2.303, 9.924, 23.54], [9.02, 9.923, 22.142], [10.412, 8.111, 20.319], [2.672, 2.936, 18.214], [6.296, 2.923, 21.936], [1.251, 2.935, 19.792], [2.4, 4.693, 20.064], [7.828, 9.872, 18.253], [7.544, 2.921, 23.525], [3.451, 8.174, 23.956], [4.882, 4.676, 22.42], [3.822, 4.705, 18.572], [6.437, 6.544, 19.816], [1.048, 2.918, 21.957], [3.767, 2.925, 22.14], [9.083, 8.212, 18.759], [3.903, 1.285, 18.473], [6.621, 3.6, 14.218], [4.881, 8.178, 22.418], [4.884, 1.176, 22.419], [5.252, 9.829, 18.227], [1.007, 8.176, 23.916], [8.69, 4.671, 23.957], [10.078, 6.395, 18.333], [10.137, 8.174, 22.442], [7.634, 4.811, 19.757], [10.414, 1.191, 20.262], [10.332, 9.882, 18.412], [1.008, 1.176, 23.916], [8.694, 1.171, 23.958], [10.281, 2.932, 18.307], [9.021, 6.424, 22.147], [3.45, 4.676, 23.954], [4.998, 6.501, 18.373], [9.964, 2.798, 14.983], [6.296, 2.828, 12.265], [9.004, 4.644, 14.349], [9.146, 0.402, 14.125], [5.16, 3.079, 18.398], [8.94, 7.145, 15.075], [4.922, 1.316, 16.465], [7.678, 1.152, 20.097], [7.731, 2.775, 18.209], [8.625, 1.041, 16.502], [6.548, 6.831, 16.0], [0.653, 5.839, 14.53], [5.245, 9.199, 12.666], [2.515, 6.247, 15.821], [2.027, 2.089, 12.108], [2.474, 9.973, 15.498], [6.614, 10.415, 16.417], [4.37, 4.869, 16.388], [5.988, 3.356, 16.278], [7.501, 7.079, 18.037]]}, "structure_after_r2SCAN": {"cell_angstrom": [10.5, 10.5, 29.0], "elements": "Si Si Si O O Si O Si O O O O O Si O Si O Si O O O Si O O Si O O O O O Si Si Si O Si Si O Si O O O O Si O Si O O O O O Si Si O O O Si Si O O O Si O O Si O O O O O O O O Hf O O O Hf O O O O O O O O O O O Hf Hf O O O O Hf O Hf Hf Hf Hf Hf O O O O Hf O Hf O Hf Hf O O O O Hf O O Hf O Hf Hf Hf O O Hf Hf O Hf Hf O O O O Hf O O O O O O O O O O Eu La O O O O O O O La O La Eu O La Eu O Eu O", "tags": "10000010011110101010001000001111110011000001101000111111111011110110100012221221221222211111122111212121121212221121112221122111221221211122122111111111111111111111", "positions_angstrom": [[4.442, 5.821, 11.651], [4.351, 6.326, 8.624], [2.448, 8.462, 7.775], [2.838, 4.144, 5.935], [7.627, 9.33, 5.077], [5.653, 1.527, 7.524], [5.134, 0.775, 8.826], [7.677, 0.293, 5.772], [6.146, 0.677, 6.205], [2.365, 1.47, 19.767], [8.442, 5.662, 12.213], [3.912, 6.315, 10.19], [4.534, 6.953, 12.785], [7.079, 5.138, 5.877], [8.639, 9.804, 11.774], [1.261, 4.443, 6.185], [2.411, 3.767, 9.966], [0.442, 7.311, 6.126], [4.813, 9.259, 10.458], [1.574, 8.473, 6.392], [0.241, 3.421, 5.384], [9.214, 2.897, 5.7], [10.406, 3.481, 10.183], [8.537, 1.519, 5.041], [8.112, 7.9, 5.707], [5.745, 7.101, 8.466], [7.882, 7.853, 7.328], [10.353, 6.924, 7.576], [7.828, 3.767, 10.464], [10.435, 8.179, 12.879], [0.264, 7.299, 9.169], [10.098, 9.062, 11.586], [7.579, 5.357, 10.951], [0.695, 5.904, 9.867], [7.291, 6.694, 8.317], [4.309, 4.074, 6.613], [3.019, 10.325, 12.932], [8.394, 0.575, 12.739], [3.362, 9.729, 8.123], [4.557, 2.524, 6.926], [8.149, 4.062, 5.316], [8.451, 0.153, 7.189], [8.473, 1.536, 8.058], [9.886, 8.153, 10.245], [4.061, 10.272, 9.482], [7.405, 5.312, 7.469], [1.494, 8.326, 9.055], [3.285, 7.091, 7.689], [7.002, 2.208, 8.127], [9.685, 7.836, 5.273], [2.143, 0.527, 11.736], [9.083, 2.69, 10.54], [7.917, 6.396, 9.758], [3.514, 4.566, 12.176], [8.752, 2.04, 12.003], [9.812, 1.515, 15.189], [10.436, 7.632, 14.425], [8.97, 1.396, 9.574], [0.683, 10.3, 11.545], [4.376, 4.826, 8.048], [3.093, 3.186, 11.334], [5.97, 5.213, 11.305], [4.485, 2.411, 11.214], [1.028, 4.382, 9.418], [0.984, 4.418, 7.804], [2.836, 0.472, 10.279], [1.082, 8.44, 15.27], [9.368, 2.627, 7.298], [6.8, 0.728, 13.025], [7.318, 6.586, 5.143], [1.026, 5.926, 5.547], [5.529, 4.662, 5.688], [1.263, 10.24, 19.56], [3.725, 6.711, 21.886], [6.212, 1.465, 23.646], [3.725, 10.211, 21.888], [6.503, 3.218, 19.65], [6.254, 6.712, 21.689], [1.007, 6.707, 21.71], [2.673, 10.331, 17.894], [6.211, 4.963, 23.643], [3.412, 1.458, 23.706], [5.095, 1.432, 19.96], [8.652, 8.459, 23.709], [0.966, 4.958, 23.666], [6.212, 8.468, 23.639], [8.981, 3.204, 21.894], [7.878, 5.058, 16.416], [6.481, 10.184, 19.637], [3.81, 8.508, 18.228], [5.081, 8.505, 20.029], [10.326, 4.934, 20.015], [5.099, 5.02, 20.052], [6.254, 10.218, 21.685], [2.264, 6.709, 23.289], [0.698, 1.05, 15.84], [1.115, 6.633, 19.537], [8.961, 4.866, 18.164], [10.099, 1.456, 22.189], [9.046, 1.444, 18.364], [7.505, 10.21, 23.274], [2.303, 8.418, 19.576], [1.008, 10.21, 21.708], [3.748, 8.328, 16.195], [2.401, 6.499, 17.806], [2.263, 3.207, 23.289], [6.141, 8.988, 14.844], [10.096, 4.956, 22.192], [7.673, 8.504, 20.021], [7.504, 6.709, 23.276], [2.263, 10.209, 23.29], [8.981, 10.207, 21.892], [10.368, 8.403, 20.084], [2.634, 3.227, 18.0], [6.256, 3.208, 21.686], [1.199, 3.224, 19.548], [2.343, 4.979, 19.822], [7.811, 10.14, 18.011], [7.504, 3.206, 23.275], [3.412, 8.459, 23.705], [4.843, 4.961, 22.17], [3.802, 4.976, 18.379], [6.422, 6.82, 19.608], [1.009, 3.203, 21.707], [3.727, 3.21, 21.89], [9.057, 8.489, 18.539], [3.845, 1.556, 18.298], [6.649, 3.785, 14.076], [4.842, 8.462, 22.168], [4.844, 1.461, 22.169], [5.222, 10.071, 18.021], [0.968, 8.46, 23.666], [8.65, 4.956, 23.707], [10.087, 6.678, 18.128], [10.097, 8.459, 22.191], [7.58, 5.072, 19.585], [10.366, 1.49, 20.011], [10.292, 10.16, 18.202], [0.968, 1.46, 23.666], [8.654, 1.455, 23.708], [10.23, 3.24, 18.076], [8.982, 6.708, 21.897], [3.411, 4.96, 23.704], [5.009, 6.777, 18.158], [9.907, 2.962, 14.553], [6.33, 2.856, 12.193], [9.014, 4.941, 14.299], [9.319, 0.415, 14.035], [5.095, 3.309, 18.238], [8.936, 7.45, 15.001], [4.775, 1.516, 16.27], [7.638, 1.412, 19.851], [7.698, 3.064, 18.029], [8.564, 1.399, 16.262], [6.388, 6.999, 15.915], [0.643, 6.127, 14.436], [5.183, 9.226, 12.641], [2.584, 6.518, 15.578], [2.018, 2.154, 12.054], [2.424, 10.304, 15.401], [6.566, 10.634, 16.142], [4.431, 5.133, 16.238], [6.028, 3.529, 16.144], [7.527, 7.279, 17.876]]}, "run_times": ["melt and quench of 2 cells with the learned potential PET-MAD, 64 runs (164 atoms): 2,066 to 4,894 s each on 4 vCPUs (AMD EPYC, Intel Xeon).", "r²SCAN relaxation in VASP, 127 runs (164 atoms): 2,316 to 6,812 s each on 16 vCPUs (AMD EPYC, Intel Xeon).", "HSE06 single point in VASP, 4 runs (164 atoms): 1,960 to 2,099 s each on 16 vCPUs (AMD EPYC)."]}